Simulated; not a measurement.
{"formula": "C13H10ClFO3S2", "space_group": "P-1", "property": "band gap", "method": {"name": "HSE06, without phonons or spin–orbit coupling, but for the values that name the coupling", "program": "dft", "known_error": ""}, "notes": ["HSE06's band edges were sought on its k-mesh, at points where the ground state's bands lie at or near their edges, and where its own levels pointed to a narrower gap. So a place that symmetry doesn't fix is usually taken from those bands, and is only rough.", "Coordinates of k are in the reciprocal axes of the conventional cell."], "structure": {"cell": {"a": 7.49, "b": 9.217, "c": 9.953, "alpha": 87.32, "beta": 81.94, "gamma": 72.06}, "sites": [["C", "2i", 0.0243, 0.0502, 0.1745], ["C", "2i", 0.068, 0.7179, 0.0116], ["C", "2i", 0.0636, 0.4456, 0.7856], ["C", "2i", 0.1226, 0.2111, 0.0036], ["C", "2i", 0.1657, 0.878, 0.8397], ["C", "2i", 0.1674, 0.0931, 0.0987], ["C", "2i", 0.2099, 0.3336, 0.351], ["C", "2i", 0.2127, 0.7612, 0.9326], ["C", "2i", 0.2242, 0.2029, 0.4525], ["C", "2i", 0.2407, 0.358, 0.8111], ["C", "2i", 0.2805, 0.2521, 0.9226], ["C", "2i", 0.3291, 0.7332, 0.4363], ["C", "2i", 0.4099, 0.3794, 0.7236], ["H", "2i", 0.1442, 0.2426, 0.5513], ["H", "2i", 0.1717, 0.1158, 0.4161], ["H", "2i", 0.2674, 0.4192, 0.3841], ["H", "2i", 0.2356, 0.6918, 0.3844], ["H", "2i", 0.2834, 0.2917, 0.2511], ["H", "2i", 0.3146, 0.0332, 0.1081], ["H", "2i", 0.2562, 0.8468, 0.4762], ["H", "2i", 0.3597, 0.7087, 0.946], ["H", "2i", 0.3715, 0.1504, 0.4682], ["H", "2i", 0.3816, 0.6547, 0.5173], ["O", "2i", 0.4438, 0.198, 0.9507], ["O", "2i", 0.4457, 0.4994, 0.7089], ["O", "2i", 0.5137, 0.2514, 0.659], ["S", "2i", 0.0415, 0.584, 0.6587], ["S", "2i", 0.1445, 0.5716, 0.1274], ["Cl", "2i", 0.337, 0.9404, 0.7439], ["F", "2i", 0.0662, 0.9356, 0.2643]], "relaxed_in": "r²SCAN+rVV10", "starting_structure": "a measured one from the Crystallography Open Database"}, "values": {"band_gap_eV": 3.37, "gap_type": "indirect", "valence_top_at": "zone-boundary point k = (0.5, 0, 0.5)", "conduction_bottom_at": "zone-boundary point k = (0.5, 0.5, 0)", "least_direct_gap_eV": 3.47, "least_direct_gap_at": "near k = (0.39, 0.22, −0.09)", "band_gap_with_spin_orbit_eV": 3.37}, "ground_state": {"method": "r²SCAN+rVV10", "program": "dft", "energy_above_hull_meV_per_atom": 258, "band_gap_eV": 2.69, "magnetic_order": "none"}, "notes_on_the_results": {"notes": ["Spin–orbit coupling doesn't change the gap in r²SCAN on this structure, and so is taken not to change HSE06's.", "The remaining notes are on the crystal's structure and ground state.", "Its volume ends 7% smaller than in the measured structure from which it began. The calculation leaves out thermal and zero-point expansion."]}, "run_times": {"this_property": ["HSE06 single point with band energies (60 atoms, 18 k-points, bands at 7 k-points): 96 s on 32 vCPUs (Intel Xeon).", "r²SCAN single point, 2 runs (60 atoms): 11 s (18 k-points) and 36 s (60 k-points) on 16 vCPUs (Intel Xeon).", "r²SCAN single point with band energies, 3 runs (60 atoms, 18 k-points): from 19 s (bands at 30 k-points) to 56 s (bands at 96 k-points) on 16 vCPUs (Intel Xeon), summing to 1.7 min.", "r²SCAN+SOC single point with band energies (60 atoms, 18 k-points, with a search for the band edges over many further k-points): 23 s on 16 vCPUs (AMD EPYC).", "Together these used 97 vCPU-minutes.", "Of these, the runs added for a study of the band edges with spin–orbit coupling (methods run: r²SCAN, r²SCAN+SOC) used 46 vCPU-minutes.", "A calculation may also rest on runs that weren't added for it."]}}